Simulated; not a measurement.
{"formula": "Ba3Cr2O8", "space_group": "C2", "property": "relaxed structure and formation energy", "method": {"name": "r²SCAN+U (U = 1 eV on Cr)", "program": "dft", "known_error": "On oxides and halides with a U in our tests, it missed measured formation enthalpies by 0.03 eV per atom and volumes by 1% on average. Its competing phases and elements may have used any of our builds. Put on one zero, their energies agreed within 0.13 meV per atom in nine of ten, but about one magnetic run in fifty ended in another state."}, "notes": ["A learned potential took the relaxation's first steps, and DFT finished it. No distortion of lower symmetry was looked for, except any that an order of spins or orbitals brings, so the crystal may be unstable against one.", "The hull is built from a list of measured and predicted phases of these elements, in the same method. Most of those were relaxed by a learned potential and then loosely by DFT, which in a few left the potential's cell as it was.", "The energies of the metals with a U, and of O₂, F₂ and Cl₂, each have a shift that is fitted to measured formation enthalpies.", "A label such as Ba1 counts that element's sites, in the structure's order.", "The formation energy is relative to bcc Ba, Cr's fitted energy and O₂'s fitted energy.", "r²SCAN+U can choose the wrong magnetic order, or give one to a crystal that really has none.", "With a U, an order of the d orbitals can distort a crystal far more than it really does."], "caution": "Some of these results are doubtful; see the notes after them.", "values": {"formation_energy_eV_per_atom": -2.686, "energy_above_hull_meV_per_atom": 0, "band_gap_eV": 0.56, "gap_is_direct": false, "least_direct_gap_eV": 0.59, "density_g_per_cm3": 5.24, "volume_Å3_per_atom": 15.69, "magnetic_order": "ferromagnetic", "kind_of_order_is_decided_in_this_method": true, "net_moment_μB_per_formula_unit": 2.0, "dimensions_of_bonding": 3, "is_polar": true, "nearest_neighbours_Å": {"Cr–O": 1.68, "Ba–O": 2.63}, "neighbours": {"Ba1": "12 O at 2.72 to 3.59 Å and 6 Cr (2 at 3.57, 2 at 3.68 and 2 at 3.77 Å)", "Ba2": "10 O at 2.63 to 2.97 Å", "Cr": "4 O (1 at 1.68, 1 at 1.70 and 2 at 1.71 Å) [CrO₄ tetrahedron, angles 106 to 114°]", "O1, O2 and O4": "1 Cr at 1.70 to 1.71 Å and 4 Ba at 2.72 to 2.97 Å", "O3": "1 Cr at 1.68 Å and 4 Ba (1 at 2.63 and 3 at 3.05 to 3.59 Å)"}, "shortest_distances_of_other_pairs_Å": {"Ba–Cr": 3.51, "Ba–Ba": 3.72, "Cr–Cr": 3.98}, "lowest_mixture_of_other_formulas": [{"formula": "Ba2CrO4", "space_group": "Pnma", "share_of_atoms": 0.538, "formation_energy_eV_per_atom": -2.773, "structure_is_from": "the Materials Project"}, {"formula": "BaCrO4", "space_group": "Pnma", "share_of_atoms": 0.462, "formation_energy_eV_per_atom": -2.51, "structure_is_from": "the Materials Project"}], "energy_above_that_mixture_meV_per_atom": -34}, "measured": ["Measured at an unlisted temperature, in space group R-3m: a = 5.745 Å and c = 21.388 Å (Aczel et al., Acta Crystallographica E, 2007; COD 2216715). The relaxed volume is 0.1% larger. The relaxed crystal is less symmetric than the measured one: its cell's shape differs by strains of up to 0.2%, and its atoms are displaced by up to 0.17 Å.", "The measured Weiss temperature is −6.6 K, by magnetic susceptibility, on a polycrystal (Nakajima et al., Journal of the Physical Society of Japan, 2006).", "Measured on Ba3(CrO4)2 (hexagonal, R-3m): density 5.25 g/cm³ (298 K).", "Measured on Ba3Cr2O8 (R-3m): volume 15.74 Å³/atom (diffraction).", "Measured on Ba3Cr2O8 (R-3m): volume 15.68 Å³/atom (296 K, diffraction)."], "structure": {"cell": {"a": 9.951, "b": 5.753, "c": 7.852, "beta": 114.84}, "sites": [["Ba", "2a", 0, 0, 0], ["Ba", "4c", 0.2057, 0.9774, 0.6177], ["Cr", "4c", 0.0932, 0.4773, 0.7795], ["O", "4c", 0.0115, 0.7212, 0.2986], ["O", "4c", 0.0169, 0.2391, 0.3078], ["O", "4c", 0.1706, 0.4458, 0.0142], ["O", "4c", 0.2263, 0.4838, 0.6964]], "relaxed_in": "r²SCAN+U (U = 1 eV on Cr)", "before_relaxation": {"source": "a measured one from the Crystallography Open Database", "space_group": "R-3m", "cell": {"a": 5.745, "c": 21.388}, "sites": [["Ba", "3a", 0, 0, 0], ["Ba", "6c", 0, 0, 0.2059], ["Cr", "6c", 0, 0, 0.407], ["O", "6c", 0, 0, 0.3287], ["O", "18h", 0.1617, 0.8383, 0.5654]]}}, "notes_on_the_results": {"notes": ["The crystal's relaxation began in space group R-3m with 13 atoms in the primitive cell, and didn't keep that symmetry.", "Through its 12 O, Ba1 shares faces with 8 Ba, and edges with 6 Ba and 6 Cr. Through its 10 O, Ba2 shares faces with 7 Ba, edges with 3 Cr, and corners with 6 Ba and 4 Cr. Through its 4 O, Cr shares edges with 6 Ba, and corners with 4 Ba.", "Another structure of this formula, one from the Materials Project in space group Cm, is level with the crystal, and has nearly the same volume.", "Occupations of the d shells' natural orbitals, out of 1 for each spin, with U = 1 eV on Cr: Cr, majority 0.96, 0.44, 0.43, 0.42, 0.38 and minority 0.39, 0.38, 0.36, 0.33, 0.27.", "The electrons with a U may settle in several states, and this is the lowest that a search found in this cell. The orbitals with a U have less symmetry than the starting structure, and the atoms were free to follow.", "The band gap is indirect, from the zone-boundary point k = (0.5, 0.5, 0) to a point near k = (0.5, 0.31, 0.3). Both edges of the gap belong to the majority spin. The least direct gap within one spin lies at the zone-boundary point k = (0.5, 0.5, 0). Here k is in the reciprocal axes of the conventional cell.", "In our tests on oxides of tetravalent or pentavalent Cr, so narrow a gap in r²SCAN with a U was typically a quarter of HSE06's. So it may be several times too narrow, though the only one that we could set against measurement was too wide."]}, "run_times": {"relaxation_and_ground_state": ["r²SCAN+U single point, 2 runs (13 atoms, 4×4×4 k-mesh, spin-polarised): 12 to 17 s each on 4 vCPUs (AMD EPYC).", "r²SCAN+U search for the lowest filling of the orbitals, 3 runs (13 atoms, spin-polarised, light settings): from 16 s (15 k-points) to 1.7 min (16 k-points) on 4 vCPUs, summing to 2.9 min.", "r²SCAN+U single point, 10 runs (13 atoms): from 9 s (96 k-points, light settings) to 24 s (4×4×4 k-mesh, spin-polarised) on 4 vCPUs (AMD EPYC), summing to 2.6 min.", "r²SCAN+U single point, 16 runs (spin-polarised): from 15 s (26 atoms, 48 k-points, light settings) to 4.3 min (52 atoms, 60 k-points) on 16 vCPUs, summing to 11 min.", "r²SCAN+U relaxation, 2 runs (13 atoms, spin-polarised): 26 s (108 k-points, 8 steps) and 34 s (100 k-points, 7 steps) on 16 vCPUs (AMD EPYC).", "r²SCAN+U single point with band energies, 2 runs (13 atoms, 240 k-points, spin-polarised): 25 s (bands at 22 k-points) and 50 s (bands at 174 k-points) on 16 vCPUs.", "Together these used 4.0 vCPU-hours."]}}